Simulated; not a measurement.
{"title": "Surface group's replacement, on Si(100)-(2×1), with one NH₂ and one H on each dimer, and every NH₂ on the same side of the row: aniline replaces a surface NH₂ with NHPh, releasing NH₃", "sort": "surface group's replacement", "process": "Steps of this sort occur in a surface's treatment before or during atomic layer deposition. These molecules and this surface are one of many combinations that were calculated for comparison, and need not be a working process.", "equation": "NH₂* + aniline → NHPh* + NH₃", "notation": "A star marks what is bound to the surface.", "surface": "Si(100)-(2×1), with one NH₂ and one H on each dimer, and every NH₂ on the same side of the row", "molecules": ["aniline", "NH₃, ammonia"], "series": [{"series": "on several surfaces: aniline replaces a surface NH₂ with NHPh, releasing NH₃", "what_changes": "the surface", "here": "Si(100)-(2×1), with one NH₂ and one H on each dimer, and every NH₂ on the same side of the row"}, {"series": "on Si(100)-(2×1), with one NH₂ and one H on each dimer, and every NH₂ on the same side of the row: HY replaces a surface NH₂ with Y, releasing NH₃", "what_changes": "the molecule HY", "here": "aniline"}], "method": {"slab": "The slab was cut from the bulk crystal, with 7 atomic layers and an H-capped back. The lowest 2 layers and their H are held. The top's arrangement is the lowest in DFT of several that annealing with the learned potential PET-MAD-S proposed. The cell has r²SCAN+rVV10's own lattice constants. For this record DFT relaxed all but the 32 held atoms of the slab's 88 (Si₅₆N₄H₂₈), in a periodic cell of 10.87 by 10.87 Å at 90° (1.18 nm²) that is 30 Å high. Any DFT that went into making the slab beforehand, as for its lattice constants, was done in our DFT code, another plane-wave PAW code.", "dft": "Plane-wave PAW DFT in VASP 6.6.1, with a cutoff of 500 eV, a 2×2 mesh of k-points shifted from Γ by 0.5 and 0.5 of a step, Gaussian smearing of 0.01 eV and a dipole correction. Each gas is one molecule in a box, at the same cutoff. The PAW datasets are VASP's C_GW_new, H_GW, N_GW_new and Si, whose projectors are applied in real space on slabs. Structures were converged on r²SCAN+rVV10's own forces, to 0.03 eV/Å unless a doubt says otherwise, by our optimiser, in which a learned potential only chooses the next point. Each energy is then a single point from a fresh start, with its total moment held at a whole number. Where a closed shell on a slab had orbitals that polarise easily, or a narrow gap, a start with opposed moments was tried too, and a triplet if that won, if the gap was narrow or, in r²SCAN+rVV10, if one atom had filled and empty levels close together. A molecule with a small gap was tried at other total moments. Other methods began from r²SCAN+rVV10's moments, and on a slab kept an open shell's total. The lowest state is given, and that search can miss a lower one. The values in HSE06-D3(BJ), rev-vdW-DF2 and RPBE are such single points on r²SCAN+rVV10's structures, and not those methods' own minima or saddles. RPBE has no dispersion term, so can put a state that dispersion binds, as it does a large adsorbed molecule, far too high. Short launches in RPBE start each run, seed its spins, and print the charges of r²SCAN+rVV10's orbitals, which they then hold still. Their energies and forces, of which VASP can warn, aren't used.", "search": "Paths were searched with the potential PET-MAD (PET-MAD-S 1.6, learned from r²SCAN without spin), with D3(BJ) added. From 1 choice of reacting atoms it relaxed 259 poses with the bonds half made, tried to climb from 34 of them to saddles, and drove the bonds from 20 other starts, and found 6 paths, repeats included. A second learned potential made 97 further searches for saddles and relaxed 200 poses of the adsorbed gas. 3 of the lowest paths were then tried in DFT. The record gives one that runs downhill from the gas if there is one, and otherwise the lowest, preferring those without side reactions. Each saddle has a negative curvature in DFT, and was followed down on both sides. A lower path, or another reaction altogether, may exist. Any barrier between the gas and the path's start wasn't searched for in DFT.", "clusters": "A value “on a cluster” is the slab's in HSE06-D3(BJ), plus the named method's less HSE06-D3(BJ)'s on C6H18N2Si4, which is cut from each structure around the reacting atoms, with H on its 8 cut bonds. A gas is its own cluster. Those runs are PySCF's, all-electron and scalar-relativistic (X2C), with density fitting and no counterpoise correction. The functionals are in x2c-TZVPPall with added diffuse functions, and the VV10 and rVV10 terms are evaluated on densities that were converged without them. Whatever the cluster leaves out, such as most of a molecule's binding by dispersion, stays the hybrid's. As a test of the cut, the change from r²SCAN+rVV10 to HSE06-D3(BJ) in the barrier differs by 0.02 eV between cluster and slab, or 1% of that value. In six other cases, ωB97M-V's values on a cluster lay a mean 0.07 eV (6%) from its values on the whole slab in our DFT code, mostly binding more, and 0.19 eV (25%) for one adsorption.", "zero_point_terms": "They are harmonic, from the vibrations of 12 atoms at and around the reacting bonds, with all the others held. Each is for r²SCAN+rVV10's own states, and needn't suit a method whose value is between others. None is given for a value whose free molecule isn't wholly among those atoms. DFT's are from central differences of 0.03 Å, which soften the turning of an X–H, so that a free H₂'s or HF's reads up to about 200i cm⁻¹. "}, "known_errors": ["This sort of step hasn't been checked against measurements. Where 17 of our saddles' energies from the gas were set against experiments, mostly for small molecules on silicon and metals, r²SCAN+rVV10 was off by 0.38 eV on average (70% of their mean size), and too low in 16. On the same structures the error was 0.30 eV (55%) in rev-vdW-DF2, 0.28 eV (51%) in RPBE. These checks, and any counts of repeated searches, are from calculations in our DFT code, another code. On our DFT code's structures for 81 cases, VASP's barriers and energies differed from that code's by a mean 0.016 eV in r²SCAN+rVV10 (1.4% of their mean size), by 0.009 eV or less in HSE06-D3(BJ) and RPBE (under 1%), and by 0.031 eV in rev-vdW-DF2 (3%). In the 38 quickest of 64 cases that were repeated whole, r²SCAN+rVV10's values differed by a median 0.013 eV (1%). But three of those searches ended with another path or site, and had values up to fourfold, or 1.5 eV, apart.", "In 97 random steps of this kind, searched with one potential, a second search with twice the tries found a path more than 0.1 eV lower, or one with no barrier, in 16, where barriers averaged 0.9 eV. Three slower ones hadn't ended, and neither search can find a mechanism that wasn't among its routes.", "In our DFT code, a finer k-mesh moved barriers and reaction energies by under 0.01 eV on average (under 1%), and by 0.17 eV at most.", "Energies are electronic ones, extrapolated to no smearing, with no zero-point, thermal or entropy terms and no spin–orbit coupling. They hold for this slab and coverage, and the slab's size wasn't varied for this case."], "reacting_bonds": {"site_and_mechanism": "in place of an NH₂ bonded to one Si, with the molecule's hydrogen going straight to the NH₂", "bonds_to_form": ["H96–N86", "Si56–N89"], "bonds_to_break": ["N89–H96"], "bonds_free_to_break_or_stay": ["Si56–N86"]}, "outcome": "One saddle was found on the path.", "values": [{"quantity": "barrier", "definition": "The energy of the saddle less that of the path's start.", "eV": {"r²SCAN+rVV10": 1.42, "HSE06-D3(BJ)": 1.45, "rev-vdW-DF2": 1.3, "RPBE": 1.59, "ωB97M-V on a cluster": 1.56}, "agreement": "The slab's 3 methods with dispersion span 0.15 eV, or 11% of r²SCAN+rVV10's value.", "zero_point_term_to_add_eV": {"r²SCAN+rVV10": -0.09}}, {"quantity": "saddle's energy from the gas", "definition": "The energy of the saddle less that of the reactants apart. It's negative where the saddle lies below the gas's level.", "eV": {"r²SCAN+rVV10": 0.79, "HSE06-D3(BJ)": 0.76, "rev-vdW-DF2": 0.69, "RPBE": 1.7, "ωB97M-V on a cluster": 0.92}, "agreement": "The slab's 3 methods with dispersion agree on the sign, and span 0.10 eV, or 13% of r²SCAN+rVV10's value. RPBE, without dispersion, has the same sign as r²SCAN+rVV10."}, {"quantity": "reverse barrier", "definition": "The energy of the saddle less that of the path's end.", "eV": {"r²SCAN+rVV10": 1.38, "HSE06-D3(BJ)": 1.4, "rev-vdW-DF2": 1.26, "RPBE": 1.23, "ωB97M-V on a cluster": 1.56}, "agreement": "The slab's 3 methods with dispersion span 0.14 eV, or 10% of r²SCAN+rVV10's value.", "zero_point_term_to_add_eV": {"r²SCAN+rVV10": -0.09}}, {"quantity": "largest rise", "definition": "Each method's own largest rise from one state to a later one, between the reactants and the products, among the states that it calculated. In r²SCAN+rVV10 it's from the path's start to the saddle.", "eV": {"r²SCAN+rVV10": 1.42, "HSE06-D3(BJ)": 1.45, "rev-vdW-DF2": 1.3, "RPBE": 1.7, "ωB97M-V on a cluster": 1.56}, "agreement": "The slab's 3 methods with dispersion span 0.15 eV, or 11% of r²SCAN+rVV10's value.", "zero_point_term_to_add_eV": {"r²SCAN+rVV10": -0.09}}, {"quantity": "adsorption energy", "definition": "The energy of the path's start less that of the reactants apart. It's negative where the gas binds, before it reacts. Only places near the reacting sites were searched.", "eV": {"r²SCAN+rVV10": -0.63, "HSE06-D3(BJ)": -0.69, "rev-vdW-DF2": -0.61, "RPBE": 0.11, "ωB97M-V on a cluster": -0.64}, "agreement": "The slab's 3 methods with dispersion agree on the sign, and span 0.08 eV, or 13% of r²SCAN+rVV10's value. RPBE, without dispersion, has the opposite sign to r²SCAN+rVV10."}, {"quantity": "reaction energy", "definition": "The energy of the products apart less that of the reactants apart. It's negative where the step releases energy. The surface after was relaxed from this path's end, and may not be in its lowest form.", "eV": {"r²SCAN+rVV10": -0.22, "HSE06-D3(BJ)": -0.28, "rev-vdW-DF2": -0.22, "RPBE": 0.24, "ωB97M-V on a cluster": -0.27}, "agreement": "The slab's 3 methods with dispersion agree on the sign, and span 0.06 eV, or 27% of r²SCAN+rVV10's value. RPBE, without dispersion, has the opposite sign to r²SCAN+rVV10."}, {"quantity": "reaction energy to the lowest product found", "definition": "The same equation's energy, to the lowest product of a separate search over sites and conformers, which a learned potential proposed and DFT relaxed. No path to that product was calculated. This case's series take this value. Its route or site, before it relaxed: in place of an NH₂ bonded to one Si, with the molecule's hydrogen going straight to the NH₂. In it Si56 is bonded to N89, Si48, Si47 and Si51; N89 is bonded to H97, C90 and Si56.", "eV": {"r²SCAN+rVV10": -0.32, "HSE06-D3(BJ)": -0.4, "rev-vdW-DF2": -0.32, "RPBE": 0.16}, "agreement": "The slab's 3 methods with dispersion agree on the sign, and span 0.08 eV, or 25% of r²SCAN+rVV10's value. RPBE, without dispersion, has the opposite sign to r²SCAN+rVV10."}, {"quantity": "reaction energy before anything leaves", "definition": "The energy of the path's end less that of the reactants apart.", "eV": {"r²SCAN+rVV10": -0.59, "HSE06-D3(BJ)": -0.65, "rev-vdW-DF2": -0.58, "RPBE": 0.47, "ωB97M-V on a cluster": -0.64}, "agreement": "The slab's 3 methods with dispersion agree on the sign, and span 0.07 eV, or 12% of r²SCAN+rVV10's value. RPBE, without dispersion, has the opposite sign to r²SCAN+rVV10."}, {"quantity": "desorption energy of what leaves", "definition": "The energy of the products apart less that of the path's end. It includes the surface's relaxation afterwards, and no barrier to it was searched for.", "eV": {"r²SCAN+rVV10": 0.37, "HSE06-D3(BJ)": 0.36, "rev-vdW-DF2": 0.36, "RPBE": -0.23, "ωB97M-V on a cluster": 0.37}, "agreement": "The slab's 3 methods with dispersion agree on the sign, and span 0.01 eV, or 3% of r²SCAN+rVV10's value. RPBE, without dispersion, has the opposite sign to r²SCAN+rVV10.", "zero_point_term_to_add_eV": {"r²SCAN+rVV10": -0.08}}], "rate_constants": {"about": "log₁₀ of rates in s⁻¹ over one saddle at one site, by harmonic transition-state theory. Each takes its method's energies, and r²SCAN+rVV10's quantum vibrations of the atoms that the zero-point terms cover, with those under 50 cm⁻¹ raised to that. The spread is that of the methods with dispersion. It isn't the whole error, since tunnelling, other paths, anharmonic motion and the other atoms' entropy are left out. None is given where a barrier is too low for the theory, or from a molecule that the method binds by under 3kT. They haven't been checked against measurements, and aren't rates of growth or etching.", "tables": [{"of": "From the path's start over the saddle. The molecule can desorb instead, so this doesn't rank gases by how readily they react.", "rates": [{"celsius": 100, "log10_per_second": {"r²SCAN+rVV10": -5.8, "HSE06-D3(BJ)": -6.2, "rev-vdW-DF2": -4.2, "RPBE": null, "ωB97M-V on a cluster": -7.8}, "spread_in_decades": 3.6}, {"celsius": 200, "log10_per_second": {"r²SCAN+rVV10": -2.0, "HSE06-D3(BJ)": -2.3, "rev-vdW-DF2": -0.8, "RPBE": null, "ωB97M-V on a cluster": -3.6}, "spread_in_decades": 2.8}, {"celsius": 300, "log10_per_second": {"r²SCAN+rVV10": 0.4, "HSE06-D3(BJ)": 0.1, "rev-vdW-DF2": 1.5, "RPBE": null, "ωB97M-V on a cluster": -0.9}, "spread_in_decades": 2.4}, {"celsius": 400, "log10_per_second": {"r²SCAN+rVV10": 2.1, "HSE06-D3(BJ)": 1.9, "rev-vdW-DF2": 3.0, "RPBE": null, "ωB97M-V on a cluster": 1.0}, "spread_in_decades": 2.0}]}, {"of": "Backwards from the path's end over the saddle. The molecule can desorb instead, so this doesn't rank gases by how readily they react.", "rates": [{"celsius": 100, "log10_per_second": {"r²SCAN+rVV10": -5.3, "HSE06-D3(BJ)": -5.6, "rev-vdW-DF2": -3.7, "RPBE": null, "ωB97M-V on a cluster": -7.7}, "spread_in_decades": 4.0}, {"celsius": 200, "log10_per_second": {"r²SCAN+rVV10": -1.6, "HSE06-D3(BJ)": -1.9, "rev-vdW-DF2": -0.4, "RPBE": null, "ωB97M-V on a cluster": -3.6}, "spread_in_decades": 3.2}, {"celsius": 300, "log10_per_second": {"r²SCAN+rVV10": 0.7, "HSE06-D3(BJ)": 0.5, "rev-vdW-DF2": 1.7, "RPBE": null, "ωB97M-V on a cluster": -0.9}, "spread_in_decades": 2.6}, {"celsius": 400, "log10_per_second": {"r²SCAN+rVV10": 2.4, "HSE06-D3(BJ)": 2.2, "rev-vdW-DF2": 3.2, "RPBE": null, "ωB97M-V on a cluster": 1.0}, "spread_in_decades": 2.2}]}]}, "notes": ["HSE06-D3(BJ)'s exact exchange is on VASP's coarser grid (PRECFOCK = Fast). "], "states": {"about": "All of these are r²SCAN+rVV10's, unless a key names another method. An atom's number is its place in the cell, and a bonded neighbour is any atom within about 1.3 times the sum of the covalent radii, which at a saddle can be a mere contact. Energies count from the surface before the step, with any arriving gas far away. An imaginary wavenumber is from DFT's curvature along a direction that the optimiser's model gave, so its size is roughly a lower limit. Stiff vibrations are the harmonic ones above 1300 cm⁻¹, of the atoms around the reacting bonds alone. A slab's gap and edges are those of the whole thin slab at its k-points, surface states and underside included, so they aren't the material's own. Those points omit Γ, so they can overstate even the slab's gap, and serve only to compare states. Where a molecule has no bound empty level, its LUMO is a state of its box. The dipole is the whole cell's, and is positive where its positive end is on top. Bader's charges are left out where their basins were doubtful, and on a slab with covalent bonds between like atoms, where their signs can mislead. Hirshfeld's are on another scale, and are usually several times smaller. ", "in_order": [{"state": "the surface before the step", "is": "a minimum", "lengths_Å": {"Si56–N86": 1.74}, "stiff_vibrations_per_cm": [1567, 2123, 3480, 3567], "bonded_neighbours_Å": {"Si56": "N86 1.74, Si48 2.36, Si47 2.37, Si51 2.42", "N86": "H88 1.01, H87 1.01, Si56 1.74"}, "hirshfeld_charges_e": {"Si56": 0.15, "N86": -0.3}, "gap_eV": {"r²SCAN+rVV10": 1.52, "HSE06-D3(BJ)": 1.96}, "band_edges_from_the_vacuum_eV": {"r²SCAN+rVV10": {"highest_filled": -4.53, "lowest_empty": -3.01}, "HSE06-D3(BJ)": {"highest_filled": -4.82, "lowest_empty": -2.85}}, "dipole_e_Å": 0.43}, {"state": "the arriving gas", "is": "a molecule of C₆H₇N", "lengths_Å": {"N89–H96": 1.01}, "stiff_vibrations_per_cm": [1361, 1371, 1644, 3534, 3636], "bonded_neighbours_Å": {"N89": "H97 1.01, H96 1.01, C90 1.39", "H96": "N89 1.01"}, "hirshfeld_charges_e": {"N89": -0.19, "H96": 0.12}, "homo_lumo_gap_eV": {"r²SCAN+rVV10": 4.28, "HSE06-D3(BJ)": 5.05}}, {"state": "the path's start", "is": "a minimum", "energy_eV": -0.63, "lengths_Å": {"H96–N86": 2.25, "Si56–N89": 3.89, "N89–H96": 1.01, "Si56–N86": 1.75}, "bonded_neighbours_Å": {"Si56": "N86 1.75, Si47 2.36, Si48 2.37, Si51 2.42", "N86": "H88 1.01, H87 1.02, Si56 1.75", "N89": "H97 1.01, H96 1.01, C90 1.36", "H96": "N89 1.01"}, "hirshfeld_charges_e": {"Si56": 0.15, "N86": -0.29, "N89": -0.17, "H96": 0.09}, "gap_eV": {"r²SCAN+rVV10": 1.53, "HSE06-D3(BJ)": 1.98}, "dipole_e_Å": 0.22}, {"state": "the saddle", "is": "a saddle", "energy_eV": 0.79, "lengths_Å": {"H96–N86": 1.23, "Si56–N89": 2.15, "N89–H96": 1.35, "Si56–N86": 1.91}, "angles_deg": {"N89–H96–N86": 136, "Si56–N86–H96": 81, "H96–N89–Si56": 70, "N86–Si56–N89": 72}, "imaginary_wavenumber_per_cm": 1247, "bonded_neighbours_Å": {"Si56": "N86 1.91, N89 2.15, Si48 2.39, Si47 2.46, Si51 2.47", "N86": "H88 1.02, H87 1.03, H96 1.23, Si56 1.91", "N89": "H97 1.02, H96 1.35, C90 1.39, Si56 2.15", "H96": "N86 1.23, N89 1.35"}, "hirshfeld_charges_e": {"Si56": 0.18, "N86": -0.21, "N89": -0.19, "H96": 0.08}, "gap_eV": {"r²SCAN+rVV10": 1.39, "HSE06-D3(BJ)": 1.83}, "dipole_e_Å": 0.41}, {"state": "the path's end", "is": "a minimum", "energy_eV": -0.59, "lengths_Å": {"H96–N86": 1.02, "Si56–N89": 1.76, "N89–H96": 2.32, "Si56–N86": 3.73}, "bonded_neighbours_Å": {"Si56": "N89 1.76, Si48 2.35, Si47 2.38, Si51 2.41", "N86": "H88 1.01, H96 1.02, H87 1.02", "N89": "H97 1.02, C90 1.39, Si56 1.76", "H96": "N86 1.02"}, "hirshfeld_charges_e": {"Si56": 0.15, "N86": -0.27, "N89": -0.2, "H96": 0.07}, "gap_eV": {"r²SCAN+rVV10": 1.55, "HSE06-D3(BJ)": 2.0}, "dipole_e_Å": 0.56}, {"state": "the surface after the step", "is": "a minimum", "lengths_Å": {"Si56–N89": 1.75}, "stiff_vibrations_per_cm": [1351, 1458, 2132, 3441], "bonded_neighbours_Å": {"Si56": "N89 1.75, Si48 2.35, Si47 2.38, Si51 2.42", "N89": "H97 1.02, C90 1.39, Si56 1.75"}, "hirshfeld_charges_e": {"Si56": 0.15, "N89": -0.21}, "gap_eV": {"r²SCAN+rVV10": 1.54, "HSE06-D3(BJ)": 1.99}, "band_edges_from_the_vacuum_eV": {"r²SCAN+rVV10": {"highest_filled": -4.56, "lowest_empty": -3.02}, "HSE06-D3(BJ)": {"highest_filled": -4.89, "lowest_empty": -2.9}}, "dipole_e_Å": 0.43}, {"state": "the leaving gas", "is": "a molecule of NH₃", "lengths_Å": {"H96–N86": 1.01}, "stiff_vibrations_per_cm": [1663, 1665, 3450, 3570, 3576], "bonded_neighbours_Å": {"N86": "H87 1.01, H96 1.01, H88 1.01", "H96": "N86 1.01"}, "hirshfeld_charges_e": {"N86": -0.3, "H96": 0.1}, "homo_lumo_gap_eV": {"r²SCAN+rVV10": 6.21, "HSE06-D3(BJ)": 6.75}}]}, "structures": {"about": "Positions in Å of the reacting groups and the atoms that hold them, with the vacuum along +z. The slab is periodic in its plane, so two bonded atoms may be printed a cell apart. The minima and saddles are r²SCAN+rVV10's.", "the path's start": "Si47 -1.27 1.28 13.69; Si48 1.44 4.00 13.79; Si51 2.22 0.49 14.91; Si56 0.49 2.18 14.97; N86 0.06 2.51 16.64; H87 -0.62 1.85 17.00; H88 -0.27 3.45 16.84; N89 2.97 2.44 17.97; C90 3.79 1.48 18.47; C91 5.15 1.74 18.75; C92 5.98 0.75 19.22; C93 5.50 -0.54 19.45; C94 4.15 -0.80 19.22; C95 3.31 0.19 18.75; H96 2.00 2.25 17.74; H97 3.29 3.38 17.76; H98 5.53 2.75 18.59; H99 7.02 0.99 19.43; H100 6.16 -1.31 19.85; H101 3.75 -1.79 19.43; H102 2.25 -0.03 18.59", "the saddle": "Si47 -1.18 1.31 13.70; Si48 1.42 4.00 13.81; Si51 2.20 0.45 14.95; Si56 0.53 2.26 15.18; N86 -0.85 2.80 16.38; H87 -1.44 2.01 16.66; H88 -1.44 3.55 16.04; N89 1.45 2.79 17.05; C90 1.91 1.85 17.97; C91 3.17 1.98 18.58; C92 3.62 1.01 19.47; C93 2.84 -0.10 19.77; C94 1.59 -0.22 19.18; C95 1.12 0.74 18.30; H96 0.13 3.03 17.10; H97 2.07 3.60 17.00; H98 3.78 2.84 18.34; H99 4.60 1.13 19.93; H100 3.21 -0.86 20.46; H101 0.96 -1.08 19.42; H102 0.14 0.62 17.84", "the path's end": "Si47 -1.28 1.29 13.82; Si48 1.44 3.99 13.66; Si51 2.27 0.47 14.89; Si56 0.61 2.21 14.95; N86 -2.79 2.91 16.32; H87 -3.00 1.93 16.52; H88 -3.37 3.47 16.93; N89 0.48 2.81 16.60; C90 0.33 2.08 17.77; C91 0.45 2.71 19.02; C92 0.29 1.99 20.19; C93 -0.01 0.62 20.16; C94 -0.12 -0.01 18.93; C95 0.04 0.70 17.74; H96 -1.82 3.08 16.58; H97 0.94 3.71 16.75; H98 0.68 3.77 19.05; H99 0.38 2.50 21.14; H100 -0.14 0.07 21.08; H101 -0.33 -1.07 18.87; H102 -0.02 0.19 16.79"}, "run_times": ["search for the step's paths with the learned potential PET-MAD and D3(BJ) (102 atoms): 3,721 s on 16 vCPUs (Intel Xeon).", "first guesses at the step's saddles with the learned potential PET-MAD and D3(BJ) (102 atoms): 410 s on 16 vCPUs (AMD EPYC).", "searches for saddles and their ends with a learned potential, and not DFT, 2 runs (102 atoms): 27 to 290 s each on one shared H100.", "relaxations with a learned potential, and not DFT, 2 runs (98 to 102 atoms): 31 to 73 s each on one shared H100.", "checks of the proposed structures with the learned potential PET-MAD and D3(BJ), 2 runs (102 atoms): 23 to 43 s each on 8 vCPUs (AMD EPYC).", "search for the lowest product with the learned potential PET-MAD and D3(BJ) (102 atoms): 507 s on 16 vCPUs (AMD EPYC).", "single points of a molecule or a capped cluster in HSE06-D3(BJ), ωB97M-V, r²SCAN+rVV10, in a triple-zeta basis, in PySCF, 3 runs (4 to 16 atoms): 10 to 76 s each on 8 vCPUs (AMD EPYC).", "single points of a molecule or a capped cluster in HSE06-D3(BJ), ωB97M-V, r²SCAN+rVV10, in a triple-zeta basis, in PySCF, 4 runs (26 to 30 atoms): 206 to 335 s each on 16 vCPUs (AMD EPYC)."]}